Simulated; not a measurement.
{"formula": "Y2CuIn", "space_group": "Fm-3m", "property": "Bader charges", "method": {"name": "r²SCAN, with Bader's analysis of the density", "program": "our DFT code", "known_error": "In our tests on over 100 crystals, our DFT code's and VASP's mean charges of an element differed by 0.01 e in the median, and by about 0.3 e at most, in perchlorates, where our DFT code's match a calculation with all the electrons."}, "notes": ["A Bader charge is not an oxidation state: in a salt it's usually smaller, and in an alloy it also counts how the atoms share the space.", "Our own script averages the atoms' charges, and gives any maximum of the density on a bond between two like atoms of a non-metal or metalloid to those atoms.", "Electrons between the atoms, as in an electride, count as an atom's unless the density has a maximum there."], "caution": "The crystal's structure or ground state is in some doubt; see the notes after the results.", "structure": {"cell": {"a": 7.28}, "sites": [["Y", "8c", 0.25, 0.25, 0.25], ["Cu", "4a", 0, 0, 0], ["In", "4b", 0.5, 0.5, 0.5]], "relaxed_in": "r²SCAN", "starting_structure": "a calculated one from the Alexandria database"}, "values": {"mean_charges_e": {"Y": 1.53, "Cu": -1.22, "In": -1.84}, "mean_basin_volumes_Å3": {"Y": 17.6, "Cu": 25.8, "In": 35.4}}, "ground_state": {"method": "r²SCAN", "program": "our DFT code", "energy_above_hull_meV_per_atom": 78, "magnetic_order": "none"}, "notes_on_the_results": {"notes": ["The remaining notes are on the crystal's structure and ground state.", "Another structure of this formula, one from Alexandria in space group P4/mmm, lies 33 meV per atom below the crystal."]}, "run_times": {"this_property": ["Our DFT code, r²SCAN single point with Bader charges (4 atoms, 13×13×13 k-mesh): 11 s on 4 vCPUs (Intel Xeon)."]}}